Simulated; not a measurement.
{"formula": "ScRu6P4", "space_group": "P-6m2", "property": "shifts of the vibrations at Γ with pressure", "method": {"name": "harmonic modes at Γ, from force constants by perturbation theory in r²SCAN, in cells with 2% less and more volume, with the shape and atoms relaxed", "program": "The DFT code, with our own scripts for the modes and their slopes", "known_error": "In our only test on a metal, Sb, the slope was nearly twice the measured one, while in 14 insulators without moments, half of 62 measured slopes, all under 10 cm⁻¹ per GPa, were met within 0.4."}, "notes": ["A Grüneisen parameter is −d ln ν/d ln V, and a slope is that times the frequency over the bulk modulus, both at zero pressure and 0 K.", "In our tests, two codes' Grüneisen parameters differed by up to 0.15 for lines above 170 cm⁻¹, and mostly by up to 0.4 for those from 90 to 150, and none under 90 was compared. For a line near 90 cm⁻¹ that pressure softens fast, they were −5.9 and −4.4.", "In our tests on 20 non-magnetic metals in r²SCAN, 1.5 times the k-points along each axis changed the highest line's Grüneisen parameter by 3% or less in 18, and by 10 and 14% in the other two.", "The k-points can move a metal's low modes far: in our tests a denser mesh raised one by half in one metal, and made a large imaginary one real in another."], "caution": "Some of these results are doubtful; see the notes after them.", "values": {"highest_mode_slope_cm-1_per_GPa": 3.1, "highest_mode_gruneisen_parameter": 1.73, "least_gruneisen_parameter_of_modes_from_50_cm-1": 1.22, "modes": [{"frequency_cm-1": 61, "symmetry": "A2′", "allowed_in": "neither Raman nor infrared", "gruneisen_parameter": 9.1, "slope_cm-1_per_GPa": 2.2, "kinetic_energy_and_motion": "Ru 99%"}, {"frequency_cm-1": 124, "symmetry": "E′", "allowed_in": "Raman and infrared", "gruneisen_parameter": 3.1, "slope_cm-1_per_GPa": 1.5, "kinetic_energy_and_motion": "Sc 51%, Ru 48%"}, {"frequency_cm-1": 144, "symmetry": "E″", "allowed_in": "Raman", "gruneisen_parameter": 2.5, "slope_cm-1_per_GPa": 1.4, "kinetic_energy_and_motion": "Ru 98%"}, {"frequency_cm-1": 165, "symmetry": "E′", "allowed_in": "Raman and infrared", "gruneisen_parameter": 2.5, "slope_cm-1_per_GPa": 1.6, "kinetic_energy_and_motion": "Ru 62%, Sc 31%"}, {"frequency_cm-1": 168, "symmetry": "A2″", "allowed_in": "infrared", "gruneisen_parameter": 2.8, "slope_cm-1_per_GPa": 1.8, "kinetic_energy_and_motion": "Sc 90%"}, {"frequency_cm-1": 194, "symmetry": "A2′", "allowed_in": "neither Raman nor infrared", "gruneisen_parameter": 1.47, "slope_cm-1_per_GPa": 1.1, "kinetic_energy_and_motion": "Ru 78%, P 22%"}, {"frequency_cm-1": 209, "symmetry": "E″", "allowed_in": "Raman", "gruneisen_parameter": 2.07, "slope_cm-1_per_GPa": 1.7, "kinetic_energy_and_motion": "Ru 91%"}, {"frequency_cm-1": 210, "symmetry": "A2″", "allowed_in": "infrared", "gruneisen_parameter": 1.22, "slope_cm-1_per_GPa": 1.0, "kinetic_energy_and_motion": "Ru 79%, P 21%"}, {"frequency_cm-1": 213, "symmetry": "E′", "allowed_in": "Raman and infrared", "gruneisen_parameter": 2.29, "slope_cm-1_per_GPa": 1.9, "kinetic_energy_and_motion": "Ru 83%"}, {"frequency_cm-1": 229, "symmetry": "E′", "allowed_in": "Raman and infrared", "gruneisen_parameter": 1.28, "slope_cm-1_per_GPa": 1.2, "kinetic_energy_and_motion": "Ru 71%, P 28%"}, {"frequency_cm-1": 231, "symmetry": "A1′", "allowed_in": "Raman", "gruneisen_parameter": 1.9, "slope_cm-1_per_GPa": 1.7, "kinetic_energy_and_motion": "Ru 97%"}, {"frequency_cm-1": 259, "symmetry": "A1′", "allowed_in": "Raman", "gruneisen_parameter": 2.08, "slope_cm-1_per_GPa": 2.1, "kinetic_energy_and_motion": "Ru 100%"}, {"frequency_cm-1": 311, "symmetry": "E′", "allowed_in": "Raman and infrared", "gruneisen_parameter": 2.27, "slope_cm-1_per_GPa": 2.8, "kinetic_energy_and_motion": "P 63%, Ru 35%; stretches Ru–P"}, {"frequency_cm-1": 319, "symmetry": "E″", "allowed_in": "Raman", "gruneisen_parameter": 2.12, "slope_cm-1_per_GPa": 2.7, "kinetic_energy_and_motion": "P 90%; stretches Ru–P"}, {"frequency_cm-1": 337, "symmetry": "A2″", "allowed_in": "infrared", "gruneisen_parameter": 2.35, "slope_cm-1_per_GPa": 3.1, "kinetic_energy_and_motion": "P 72%, Ru 25%; stretches Ru–P"}, {"frequency_cm-1": 340, "symmetry": "E′", "allowed_in": "Raman and infrared", "gruneisen_parameter": 1.94, "slope_cm-1_per_GPa": 2.6, "kinetic_energy_and_motion": "P 82%; stretches Ru–P"}, {"frequency_cm-1": 342, "symmetry": "A1′", "allowed_in": "Raman", "gruneisen_parameter": 1.34, "slope_cm-1_per_GPa": 1.8, "kinetic_energy_and_motion": "P 97%"}, {"frequency_cm-1": 355, "symmetry": "A2″", "allowed_in": "infrared", "gruneisen_parameter": 2.34, "slope_cm-1_per_GPa": 3.3, "kinetic_energy_and_motion": "P 90%; stretches Ru–P"}, {"frequency_cm-1": 410, "symmetry": "A2′", "allowed_in": "neither Raman nor infrared", "gruneisen_parameter": 2.04, "slope_cm-1_per_GPa": 3.3, "kinetic_energy_and_motion": "P 77%, Ru 23%; stretches Ru–P"}, {"frequency_cm-1": 452, "symmetry": "E′", "allowed_in": "Raman and infrared", "gruneisen_parameter": 1.73, "slope_cm-1_per_GPa": 3.1, "kinetic_energy_and_motion": "P 92%; stretches Ru–P"}], "bulk_modulus_GPa": 254, "percent_change_of_axes_for_1_percent_of_volume": {"a": 0.31, "c": 0.38}}, "structure": {"cell": {"a": 6.89, "c": 3.648}, "sites": [["Sc", "1a", 0, 0, 0], ["Ru", "3j", 0.5359, 0.4641, 0], ["Ru", "3k", 0.1968, 0.8032, 0.5], ["P", "1c", "1/3", "2/3", 0], ["P", "3k", 0.8141, 0.1859, 0.5]], "relaxed_in": "r²SCAN", "starting_structure": "a calculated one from the Materials Project"}, "ground_state": {"method": "r²SCAN", "program": "dft", "energy_above_hull_meV_per_atom": 0, "magnetic_order": "none"}, "notes_on_the_results": {"notes": ["If it's really a metal, free electrons largely hide the infrared lines.", "A separate calculation of its harmonic spectrum, by frozen waves, found no imaginary mode at its own wavevectors."]}, "run_times": {"this_property": ["r²SCAN relaxation in a fixed cell, 5 runs (11 atoms, 686 k-points): from 13 s (2 steps) to 20 s (4 steps) on 16 vCPUs (AMD EPYC), summing to 79 s.", "r²SCAN DFPT Γ-point phonons with their ground state, 3 runs (11 atoms, 686 k-points): 15 to 23 min each on 16 vCPUs, summing to 56 min.", "Together these used 15 vCPU-hours."]}}